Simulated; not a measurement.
{"formula": "NaPbCd2Cl8", "space_group": "P2/m", "property": "relaxed structure and formation energy", "method": {"name": "r²SCAN+rVV10", "program": "dft"}, "notes": ["A learned potential took the relaxation's first steps, and DFT finished it. No distortion of lower symmetry was looked for, except any that an order of spins or orbitals brings, so the crystal may be unstable against one.", "The values with spin–orbit coupling rest on a further run, with no atom moved and the spins started along c. All the others leave it out. In our tests on four compounds of Pb, formation energies lay 0.12 eV per atom below measured enthalpies on average without the coupling, and 0.03 below with it.", "The hull is built from a list of measured and predicted phases of these elements, in the same method. Most of those were relaxed by a learned potential and then loosely by DFT, which in a few left the potential's cell as it was.", "Without spin–orbit coupling, which lowers free atoms of Tl, Pb, Bi and Po, the cohesive energy is too high.", "The states at the Fermi level are averaged over about 0.1 eV.", "A label such as Cl1 counts that element's sites, in the structure's order.", "The formation energy is relative to bcc Na, fcc Pb, hcp Cd and Cl₂ molecules.", "Our list of phases has no other structure of this formula, so none was compared.", "Without a U, r²SCAN+rVV10 can turn an insulating oxide or halide with moments into a metal.", "r²SCAN+rVV10 can give a metal moments that are too large, or that the real one lacks, and can choose the wrong order."], "caution": "Some of these results are doubtful; see the notes after them.", "structure": {"cell": {"a": 6.063, "b": 7.919, "c": 6.425, "beta": 90.21}, "sites": [["Na", "1a", 0, 0, 0], ["Pb", "1b", 0, 0.5, 0], ["Cd", "2l", 0.5, 0.2402, 0.5], ["Cl", "2m", 0.2652, 0, 0.6553], ["Cl", "2n", 0.2641, 0.5, 0.6471], ["Cl", "4o", 0.2522, 0.2527, 0.1615]], "relaxed_in": "r²SCAN+rVV10", "before_relaxation": {"source": "a calculated one from the Alexandria database", "space_group": "P2/m", "cell": {"a": 6.257, "b": 8.12, "c": 6.532, "beta": 90.24}, "sites": [["Na", "1a", 0, 0, 0], ["Pb", "1b", 0, 0.5, 0], ["Cd", "2l", 0.5, 0.2401, 0.5], ["Cl", "2m", 0.281, 0, 0.6632], ["Cl", "2n", 0.2815, 0.5, 0.6616], ["Cl", "4o", 0.2367, 0.2548, 0.1745]]}}, "values": {"formation_energy_eV_per_atom": -1.389, "energy_above_hull_meV_per_atom": 67, "cohesive_energy_eV_per_atom": 2.84, "band_gap_eV": 0.0, "states_at_fermi_level_per_eV_per_atom": 0.26, "unenhanced_sommerfeld_coefficient_mJ_per_K2_per_mol_of_atoms": 0.62, "density_g_per_cm3": 3.98, "volume_Å3_per_atom": 25.71, "magnetic_order": "ferromagnetic", "kind_of_order_is_decided_in_this_method": false, "net_moment_μB_per_formula_unit": 0.82, "formation_energy_with_spin_orbit_eV_per_atom": -1.365, "band_gap_with_spin_orbit_eV": 0.0, "states_at_fermi_level_with_spin_orbit_per_eV_per_atom": 0.26, "dimensions_of_bonding": 3, "is_polar": false, "nearest_neighbours_Å": {"Cd–Cl": 2.58, "Pb–Cl": 2.69, "Na–Cl": 2.72}, "neighbours": {"Na": "6 Cl (4 at 2.72 and 2 at 2.74 Å) [NaCl₆ octahedron, angles 85 to 95°]", "Pb": "6 Cl (4 at 2.69 and 2 at 2.78 Å) [PbCl₆ octahedron, angles 87 to 93°]", "Cd": "6 Cl (2 at 2.58, 2 at 2.64 and 2 at 2.68 Å) [CdCl₆ octahedron, angles 80 to 98°]", "Cl1": "2 Cd at 2.58 Å and 1 Na at 2.74 Å", "Cl2": "2 Cd at 2.68 Å and 1 Pb at 2.78 Å", "Cl3": "1 Cd at 2.64 Å, 1 Pb at 2.69 Å and 1 Na at 2.72 Å"}, "shortest_distances_of_other_pairs_Å": {"Cd–Cd": 3.8, "Na–Pb": 3.96}, "lowest_mixture_of_other_formulas": [{"formula": "CdCl2", "space_group": "R-3m", "share_of_atoms": 0.458, "formation_energy_eV_per_atom": -1.429, "structure_is_from": "the Materials Project"}, {"formula": "PbCl2", "space_group": "Pnma", "share_of_atoms": 0.25, "formation_energy_eV_per_atom": -1.464, "structure_is_from": "the Materials Project"}, {"formula": "Na6CdCl8", "space_group": "Fm-3m", "share_of_atoms": 0.208, "formation_energy_eV_per_atom": -2.006, "structure_is_from": "the Materials Project"}, {"formula": "Cl2", "space_group": "Cmce", "share_of_atoms": 0.083, "formation_energy_eV_per_atom": -0.207, "structure_is_from": "the Materials Project"}], "energy_above_that_mixture_meV_per_atom": 67}, "notes_on_the_results": {"notes": ["Through its 6 Cl, Na shares edges with 2 Pb, and corners with 8 Cd. Through its 6 Cl, Pb shares edges with 2 Na, and corners with 8 Cd. Through its 6 Cl, Cd shares edges with 2 Cd, and corners with 4 Na and 4 Pb.", "The magnetic order is undecided, since no order with opposed spins was tried.", "Its Fermi level lies about 0.5 eV above a gap of about 0.3 eV, with 1 electron between them for every 12 atoms, and about 0.4 eV below a gap of about 3.2 eV, with 1 hole between them for every 12 atoms.", "By the formula's charges, its Pb has a partly filled s shell, so in the real crystal those ions may split into two valences, and have no moments. In our tests the lowest forms of BaBiO₃, SrBiO₃ and BiO₂ had two Bi sites and no moments."], "on_the_method": {"known_error": "On compounds with a large volume per atom in our tests, it missed measured formation enthalpies by 0.06 eV per atom and volumes by 1.7% on average. Its competing phases and elements may have used any of our builds. Put on one zero, their energies agreed within 0.13 meV per atom in nine of ten, but about one magnetic run in fifty ended in another state."}}, "run_times": {"relaxation_and_ground_state": ["The learned potential PET-MAD, first guess at the structure, which DFT may not use (12 atoms): 12 s on 4 vCPUs (AMD EPYC).", "r²SCAN+rVV10 single point, 2 runs (12 atoms): 14 s (72 k-points, light settings) and 16 s (36 k-points, spin-polarised) on 4 vCPUs (Intel Xeon).", "r²SCAN+rVV10 single point, 4 runs (12 atoms): from 11 s (72 k-points, spin-polarised, light settings) to 34 s (300 k-points, spin-polarised) on 16 vCPUs (Intel Xeon), summing to 71 s.", "r²SCAN+rVV10 relaxation, 2 runs (12 atoms, 120 k-points, 5 steps): 25 s and 31 s (spin-polarised) on 16 vCPUs (Intel Xeon).", "r²SCAN+rVV10 single point with band energies, 2 runs (12 atoms, 300 k-points, spin-polarised): 47 s (bands at 232 k-points) and 51 s (bands at 26 k-points) on 16 vCPUs (Intel Xeon).", "r²SCAN+rVV10 single point with density of states (12 atoms, 72 k-points, 576-point k-mesh for the density of states, spin-polarised): 12 s on 16 vCPUs (AMD EPYC).", "r²SCAN+rVV10+SOC single point with density of states (12 atoms, 72 k-points, 576-point k-mesh for the density of states): 2.5 min on 16 vCPUs (Intel Xeon).", "Together these used 1.8 vCPU-hours."]}}